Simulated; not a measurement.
{"formula": "BaAg2O3", "space_group": "Pmmn", "property": "Bader charges", "method": {"name": "r²SCAN, with Bader's analysis of the density", "program": "our DFT code", "known_error": "In our tests on over 100 crystals, our DFT code's and VASP's mean charges of an element differed by 0.01 e in the median, and by about 0.3 e at most, in perchlorates, where our DFT code's match a calculation with all the electrons."}, "notes": ["Sites are numbered by element in the order of the structure's list, and are given only where an element's atoms differ by 0.05 e or more.", "A Bader charge is not an oxidation state: in a salt it's usually smaller, and in an alloy it also counts how the atoms share the space.", "Our own script averages the atoms' charges, and gives any maximum of the density on a bond between two like atoms of a non-metal or metalloid to those atoms.", "Electrons between the atoms, as in an electride, count as an atom's unless the density has a maximum there."], "caution": "The crystal's structure or ground state is in some doubt; see the notes after the results.", "structure": {"origin_choice": 2, "cell": {"a": 4.383, "b": 12.164, "c": 3.841}, "sites": [["Ag", "4e", 0.25, 0.5846, 0.0676], ["Ba", "2a", 0.25, 0.25, 0.4161], ["O", "2b", 0.25, 0.75, 0.2016], ["O", "4e", 0.25, 0.0831, 0.9424]], "relaxed_in": "r²SCAN", "starting_structure": "a calculated one from the Alexandria database"}, "values": {"mean_charges_e": {"Ag": 0.84, "Ba": 1.57, "O": -1.09}, "charges_of_unlike_sites_e": {"O1": -1.16, "O2": -1.05}, "mean_basin_volumes_Å3": {"Ag": 18.9, "Ba": 23.4, "O": 13.7}}, "ground_state": {"method": "r²SCAN", "program": "our DFT code", "energy_above_hull_meV_per_atom": 74, "magnetic_order": "none"}, "notes_on_the_results": {"notes": ["The remaining notes are on the crystal's structure and ground state.", "The crystal's relaxation moved far from the starting structure.", "By the formula's charges, there are holes on its Ag or its anions, which r²SCAN may spread too far. So the real crystal may have moments or a gap, as most other salts with such holes do in our calculations."]}, "run_times": {"this_property": ["Our DFT code, r²SCAN single point with Bader charges (12 atoms, 432 k-points): 34 s on 4 vCPUs (AMD EPYC)."]}}